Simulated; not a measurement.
{"formula": "In2NpF4", "space_group": "P-1", "property": "magnetic ground state among collinear orders", "method": {"name": "r²SCAN+rVV10", "program": "dft", "known_error": "On compounds of Ce, Yb and the actinides in our tests, it told rightly whether a magnet has a net moment or is an antiferromagnet in 29 of 41, and gave moments to 30 of 43 that have no magnetic order."}, "notes": ["The moments are spins alone, and a site's is that within a sphere whose radius is about 0.4 of its atom's shortest bond.", "A label such as Np1 counts that element's sites, in the structure's order.", "The values with spin–orbit coupling rest on a further run, with no atom moved and the spins started along c. All the others leave it out. A small change in an actinide's spin doesn't show that the coupling matters little.", "The polarisation is averaged over about 0.1 eV, and is negative since it favours the spin of the negative moments.", "A partly filled 5f shell has several states in r²SCAN, and a calculation can end in one that is up to 0.1 eV per atom above the lowest, with another gap and another ranking of the magnetic orders. In our tests, r²SCAN's volumes for metals with moments on uranium, plutonium or americium ran from 6% too small to 15% too large. An order of the 5f electrons can distort a crystal far more here than it really does: in our tests it strained a cubic one by 3.5%.", "The moments on neptunium are the spins alone, without the orbital moment, which opposes the spin and is usually as large or larger. The real moments on neptunium, and their order, may be quite different, and in many such metals they vanish.", "DFT can miss strong correlation in the 5f bands of neptunium, so the real states at the Fermi level may be quite different.", "Without a U, r²SCAN+rVV10 can turn an insulating oxide or halide with moments into a metal.", "r²SCAN+rVV10 can give a metal moments that are too large, or that the real one lacks, and can choose the wrong order."], "caution": "Some of these results are doubtful; see the notes after them.", "values": {"magnetic_order": "ferrimagnetic", "kind_of_order_is_decided_in_this_method": false, "net_moment_μB_per_formula_unit": 0.02, "magnetisation_T": 0.001, "site_moments_μB": {"Np1": -3.23, "Np2": 3.28}, "spin_polarisation_at_fermi_level_percent": -4, "with_spin_orbit": {"sizes_of_spin_moments_μB": {"Np": 3.12}}, "without_it_on_the_same_k_points": {"sizes_of_spin_moments_μB": {"Np": 3.26}}, "list_of_orders": [{"order": "the ground state's order (spins opposed in half of the Np–Np pairs at 4.53 Å and half at 9.59 Å)", "energy_meV_per_magnetic_atom": -0.5}, {"order": "parallel spins", "energy_meV_per_magnetic_atom": 0}, {"order": "spins opposed in none of the Np–Np pairs at 4.53 Å and all at 9.59 Å", "energy_meV_per_magnetic_atom": 1.3}, {"order": "spins opposed in all of the Np–Np pairs at 4.53 Å and none at 9.59 Å", "energy_meV_per_magnetic_atom": 1.5}]}, "structure": {"cell": {"a": 4.544, "b": 8.739, "c": 9.376, "alpha": 106.33, "beta": 102.16, "gamma": 91.26}, "sites": [["In", "2i", 0.245, 0.1133, 0.484], ["In", "2i", 0.2501, 0.6322, 0.5055], ["Np", "1a", 0, 0, 0], ["Np", "1c", 0, 0.5, 0], ["F", "1d", 0.5, 0, 0], ["F", "1e", 0.5, 0.5, 0], ["F", "2i", 0.0338, 0.2723, 0.0757], ["F", "2i", 0.1293, 0.977, 0.2364], ["F", "2i", 0.136, 0.6089, 0.2559]], "relaxed_in": "r²SCAN+rVV10", "starting_structure": "a calculated one from the Alexandria database"}, "ground_state": {"method": "r²SCAN+rVV10", "program": "dft", "energy_above_hull_meV_per_atom": 279}, "notes_on_the_results": {"notes": ["By their coarse meshes of k-points, the list's energies can be several meV off.", "The crystal's relaxation began in space group I4/mmm with 7 atoms in the primitive cell, and didn't keep that symmetry.", "The magnetic order is undecided, since the states that were compared may fill their orbitals differently. The values are for the one that ends lowest. Its opposed Np moments are equal, as in an antiferromagnet, and it counts as ferrimagnetic only because no symmetry relates their sites. Spins are opposed in all of the Np1–Np2 pairs at 4.37 Å and in none of the Np1–Np1 pairs at 4.54 Å. The pairs that F bridges at over 140° are Np–F–Np at 4.37 Å (146°), all opposed; and Np–F–Np at 4.54 Å (180°), all parallel.", "This is the lowest state found from 13 collinear starts. The list's distances and energies, per Np, are from rougher runs with fewer k-points, on one structure from earlier in the search, far from the final one. With the two compared states relaxed and with the full k-points, this state lies 43 meV per Np below parallel spins. The list leaves out further states, from +8.3 up.", "This order ends lower than in the list, after a relaxation that strains the crystal by up to 7.5% and shifts atoms by up to 0.76 Å.", "A start with parallel spins that is relaxed from this order's structure ends 1.2 meV per Np above it. So the larger difference holds a change of structure, and isn't only a coupling of the spins.", "The starting structure's symmetry leaves electrons in a partly filled degenerate level, so strains that split it were tried too, and led to this state. Parallel spins weren't found with it split alike, so the difference between the two isn't a coupling of spins alone.", "Spin–orbit coupling, which the search of orders leaves out, splits an f shell's levels by itself, so the real crystal may gain nothing by distorting."]}}